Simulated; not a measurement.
{"formula": "ErTi2Ga4", "space_group": "I4/mmm", "property": "core-level shift in X-ray photoemission", "of": {"line": "Er 3d", "reference": "erbium, in space group 194"}, "method": {"name": "r²SCAN without spin–orbit coupling, with a core electron lifted to the Fermi level on one atom in a supercell of 28 atoms, and the valence electrons relaxed (ΔSCF). Our own script subtracts the reference crystal's result", "program": "VASP 6.6.1", "known_error": "We have set no line of Er against a measurement, and it may miss by more than other elements' did. Our only tests on magnets were ten lines of Fe, Co, Ni, NiO, Co₃Sn₂S₂, CuBi₂O₄ and VN (to which r²SCAN gives moments), of which divalent Cu's lay 1.5 eV below the measured one, and the others from 0.7 below to 0.4 above, while in ionic oxides without moments most lines were about 1 eV too high."}, "notes": ["The 4f shell of Er is frozen as in the trivalent ion, so it neither screens a hole nor couples to it. A real line is a multiplet, and lies several eV away if the ion has another valence.", "A positive shift is a higher binding energy than the reference's. The initial-state part is from the level's depth in the ground state, and the screening part is positive where the hole is screened less well than in the reference. Satellites, vibrations and surfaces are left out.", "The level's depth is from the crystal's own cell, and the screening part from two runs of the supercell with the same settings, with the hole and without. There the hole's atom is a species of its own, and the others may have softer PAW files.", "The reference was calculated at its structure as relaxed in r²SCAN.", "The remaining notes are on the crystal's structure and ground state.", "Er is calculated as trivalent, with its 4f electrons held in the core, so their moment and levels are left out. Its PAW file is pslibrary's, regenerated with an added f projector that was set by agreement with VASP.", "r²SCAN can give a metal moments that are too large, or that the real one lacks, and can choose the wrong order."], "caution": "Some of these results are doubtful; see the notes after them.", "structure": {"cell": {"a": 6.647, "c": 5.529}, "sites": [["Er", "2a", 0, 0, 0], ["Ti", "4d", 0, 0.5, 0.25], ["Ga", "8h", 0.305, 0.305, 0]], "relaxed_in": "r²SCAN", "starting_structure": "a measured one from the Crystallography Open Database"}, "values": {"binding_energy_shift_eV": null, "counted_from": "the Fermi level", "reference_counted_from": "the Fermi level"}, "ground_state": {"method": "r²SCAN", "program": "our DFT code", "energy_above_hull_meV_per_atom": 7, "magnetic_order_without_4f_moments": "antiferromagnetic"}, "notes_on_the_results": {"notes": ["Without any hole, VASP's electrons ended with other moments or a much narrower gap, and so not in the crystal's own state. These numbers are that other state's, and aren't counted as this crystal's values.", "Only the shift is given, since we have no measured line of the reference to set a scale.", "These are the figures that aren't counted. Er: 0.03 eV higher than in erbium: −0.24 from the level's depth in the ground state, and +0.26 from the screening of the hole.", "The spins were started in the crystal's antiferromagnetic order. The reference, erbium, is calculated with no moments allowed, so any shift includes what the moments themselves do."]}, "run_times": {"this_property": ["VASP, r²SCAN ground state with its core levels, 2 runs: 29 s (2 atoms, 4,332 k-points) and 41 min (14 atoms, 360 k-points, spin-polarised) on 16 vCPUs.", "VASP, r²SCAN ΔSCF core-level binding energy from a ground state and a core-hole run, 2 runs: 13 min (28 atoms, 75 k-points, spin-polarised) and 15 min (36 atoms, 3×3×3 k-mesh) on 16 vCPUs (AMD EPYC).", "Together these used 19 vCPU-hours.", "Its runs, timed or not, include those on its reference."]}}